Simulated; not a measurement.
{"material": "amorphous Be₀.₉Si₀.₁O₁.₁ on GaN", "family": "amorphous insulators on GaN and silicon carbide", "design": {"channel": "GaN", "host": "Be", "guest": "Si", "share": 0.1, "nitrogen": 0}, "what": "one periodic stack of amorphous Be₀.₉Si₀.₁O₁.₁ and GaN(0001), with two interfaces", "formula": "Be66Ga120H18N120O89Si7", "method": "Quenched from the melt with the learned potential PET-MAD, and partly relaxed in r²SCAN with the channel's inner planes held. The barriers use this stack's line-up, HSE06 edges for the channel, and dielectric-dependent PBE0 edges for the vibrating glass. The channel is two mirrored halves, whose backs are capped with hydrogen and face each other across a gap.", "check_against_measurements": {"summary": "Barriers for holes were compared with 18 photoemission values from three groups, mostly of simple oxides on GaN. A change of insulator within one group's values was 0.63 eV off, against 1.03 eV for predicting no change, but among the metal oxides alone it was hardly better than predicting no change. Barriers for electrons failed the same check (1.6 eV off, no better than no change), and oxynitrides, the interface's own dipole and the other properties are unchecked.", "properties": {"barrier for holes": {"bar": "missed, with an error in a change of 0.63 eV, where 0.5 was allowed and predicting no change gives 1.03", "least_change_taken_as_resolved": "0.65 eV"}}, "failed": {"barrier for electrons": "an error in a change of 1.63 eV, against a bar of 0.50 and 1.60 for predicting no change"}}, "known_limit": "Against 12 measured cases on GaN and SiC, ten of this method's conduction edges were within about 0.8 eV, as often high as low. MgO's was about 3 eV too low, and that of an oxide of Al and Ti 1.5 eV too high. So a change in the barrier for electrons between insulators was no better than predicting none.", "caveats": ["By our own rule, a cell is partly crystallised if its cations' strongest Bragg peak is over half a perfect crystal's. Glassy ones have 0.15 to 0.4 of it, and some lie between.", "The hybrid's gaps of these glasses can miss those of real films by about 2 eV either way. Silica's is 9.9 eV against a measured 8.9 (Afanas'ev and Stesmans, 2000), and MgO's barriers on GaN are 2.3 eV for holes and 0.1 for electrons, against a measured 1.2 and 2.8 (Supardan and colleagues, 2019)."], "quench_ps": 13.8, "partly_crystallised": false, "strongest_bragg_peak_of_the_cations": 0.154, "barriers_ev": {"electrons": 3.306, "holes": 2.023}, "r2scan_gap_at_one_k_point_ev": 2.384, "largest_force_left_ev_angstrom": 0.108, "structure_from_learned_potential": {"lattice_angstrom": [[9.567, 5.524, 0.0], [-9.567, 5.524, 0.0], [0.0, 0.0, 45.498]], "sites_fractional": [["Ga", 0.0043, 0.5043, 0.6164], ["Ga", 0.1703, 0.8443, 0.6159], ["Ga", 0.9964, 0.0014, 0.6148], ["Ga", 0.1703, 0.3391, 0.6164], ["Ga", 0.3338, 0.6678, 0.6193], ["Ga", 0.3391, 0.1786, 0.6165], ["Ga", 0.5084, 0.5044, 0.6168], ["Ga", 0.667, 0.8333, 0.6158], ["Ga", 0.495, 0.0022, 0.6155], ["Ga", 0.6676, 0.335, 0.6153], ["Ga", 0.8451, 0.6747, 0.6151], ["Ga", 0.8274, 0.1633, 0.616], ["N", 0.1706, 0.6731, 0.6033], ["N", 0.335, 0.0102, 0.6015], ["N", 0.1662, 0.17, 0.6032], ["N", 0.3397, 0.5056, 0.6031], ["N", 0.4984, 0.8343, 0.6041], ["N", 0.5056, 0.3394, 0.6012], ["N", 0.6734, 0.6699, 0.6018], ["N", 0.8293, 0.0011, 0.6013], ["N", 0.6648, 0.1676, 0.6017], ["N", 0.8369, 0.5018, 0.6033], ["N", 0.0065, 0.8422, 0.6001], ["N", 0.9981, 0.3325, 0.6036], ["Ga", 0.1678, 0.6679, 0.5601], ["Ga", 0.3333, 0.0015, 0.5592], ["Ga", 0.1669, 0.1669, 0.5599], ["Ga", 0.3348, 0.5013, 0.5601], ["Ga", 0.4994, 0.8329, 0.5602], ["Ga", 0.5005, 0.3341, 0.5591], ["Ga", 0.6673, 0.6667, 0.5594], ["Ga", 0.8326, 1.0, 0.559], ["Ga", 0.6663, 0.1666, 0.5592], ["Ga", 0.8338, 0.5002, 0.5596], ["Ga", 0.0011, 0.8346, 0.5585], ["Ga", 0.9996, 0.3328, 0.5599], ["N", 0.0, 0.5, 0.5455], ["N", 0.1667, 0.8333, 0.5455], ["N", 0.0, 0.0, 0.5455], ["N", 0.1667, 0.3333, 0.5455], ["N", 0.3333, 0.6667, 0.5455], ["N", 0.3333, 0.1667, 0.5455], ["N", 0.5, 0.5, 0.5455], ["N", 0.6667, 0.8333, 0.5455], ["N", 0.5, 0.0, 0.5455], ["N", 0.6667, 0.3333, 0.5455], ["N", 0.8333, 0.6667, 0.5455], ["N", 0.8333, 0.1667, 0.5455], ["Ga", 0.0, 0.5, 0.5025], ["Ga", 0.1667, 0.8333, 0.5025], ["Ga", 0.0, 0.0, 0.5025], ["Ga", 0.1667, 0.3333, 0.5025], ["Ga", 0.3333, 0.6667, 0.5025], ["Ga", 0.3333, 0.1667, 0.5025], ["Ga", 0.5, 0.5, 0.5025], ["Ga", 0.6667, 0.8333, 0.5025], ["Ga", 0.5, 0.0, 0.5025], ["Ga", 0.6667, 0.3333, 0.5025], ["Ga", 0.8333, 0.6667, 0.5025], ["Ga", 0.8333, 0.1667, 0.5025], ["N", 0.1667, 0.6667, 0.4884], ["N", 0.3333, 1.0, 0.4884], ["N", 0.1667, 0.1667, 0.4884], ["N", 0.3333, 0.5, 0.4884], ["N", 0.5, 0.8333, 0.4884], ["N", 0.5, 0.3333, 0.4884], ["N", 0.6667, 0.6667, 0.4884], ["N", 0.8333, 1.0, 0.4884], ["N", 0.6667, 0.1667, 0.4884], ["N", 0.8333, 0.5, 0.4884], ["N", 0.0, 0.8333, 0.4884], ["N", 1.0, 0.3333, 0.4884], ["Ga", 0.1667, 0.6667, 0.4454], ["Ga", 0.3333, 1.0, 0.4454], ["Ga", 0.1667, 0.1667, 0.4454], ["Ga", 0.3333, 0.5, 0.4454], ["Ga", 0.5, 0.8333, 0.4454], ["Ga", 0.5, 0.3333, 0.4454], ["Ga", 0.6667, 0.6667, 0.4454], ["Ga", 0.8333, 1.0, 0.4454], ["Ga", 0.6667, 0.1667, 0.4454], ["Ga", 0.8333, 0.5, 0.4454], ["Ga", 0.0, 0.8333, 0.4454], ["Ga", 1.0, 0.3333, 0.4454], ["N", 0.0, 0.5, 0.4314], ["N", 0.1667, 0.8333, 0.4314], ["N", 0.0, 0.0, 0.4314], ["N", 0.1667, 0.3333, 0.4314], ["N", 0.3333, 0.6667, 0.4314], ["N", 0.3333, 0.1667, 0.4314], ["N", 0.5, 0.5, 0.4314], ["N", 0.6667, 0.8333, 0.4314], ["N", 0.5, 0.0, 0.4314], ["N", 0.6667, 0.3333, 0.4314], ["N", 0.8333, 0.6667, 0.4314], ["N", 0.8333, 0.1667, 0.4314], ["Ga", 0.0, 0.5, 0.3883], ["Ga", 0.1667, 0.8333, 0.3883], ["Ga", 0.0, 0.0, 0.3883], ["Ga", 0.1667, 0.3333, 0.3883], ["Ga", 0.3333, 0.6667, 0.3883], ["Ga", 0.3333, 0.1667, 0.3883], ["Ga", 0.5, 0.5, 0.3883], ["Ga", 0.6667, 0.8333, 0.3883], ["Ga", 0.5, 0.0, 0.3883], ["Ga", 0.6667, 0.3333, 0.3883], ["Ga", 0.8333, 0.6667, 0.3883], ["Ga", 0.8333, 0.1667, 0.3883], ["N", 0.1667, 0.6667, 0.3743], ["N", 0.3333, 1.0, 0.3743], ["N", 0.1667, 0.1667, 0.3743], ["N", 0.3333, 0.5, 0.3743], ["N", 0.5, 0.8333, 0.3743], ["N", 0.5, 0.3333, 0.3743], ["N", 0.6667, 0.6667, 0.3743], ["N", 0.8333, 1.0, 0.3743], ["N", 0.6667, 0.1667, 0.3743], ["N", 0.8333, 0.5, 0.3743], ["N", 0.0, 0.8333, 0.3743], ["N", 1.0, 0.3333, 0.3743], ["H", 0.3333, 1.0, 0.3519], ["H", 0.1667, 0.1667, 0.3519], ["H", 0.3333, 0.5, 0.3519], ["H", 0.5, 0.8333, 0.3519], ["H", 0.6667, 0.6667, 0.3519], ["H", 0.6667, 0.1667, 0.3519], ["H", 0.8333, 0.5, 0.3519], ["H", 0.0, 0.8333, 0.3519], ["H", 1.0, 0.3333, 0.3519], ["Ga", 0.9987, 0.4951, 0.0018], ["Ga", 0.1671, 0.8277, 0.0042], ["Ga", 0.0074, 0.9953, 0.0014], ["Ga", 0.1549, 0.3248, 0.9994], ["Ga", 0.3346, 0.6653, 0.0011], ["Ga", 0.3358, 0.1638, 0.0], ["Ga", 0.5019, 0.5044, 0.9977], ["Ga", 0.6666, 0.8315, 0.9992], ["Ga", 0.5006, 0.0002, 0.9988], ["Ga", 0.6672, 0.3345, 0.9989], ["Ga", 0.8394, 0.6679, 0.9958], ["Ga", 0.8283, 0.1613, 0.0027], ["N", 0.1672, 0.6602, 0.0165], ["N", 0.3351, 0.9985, 0.0145], ["N", 0.1702, 0.1673, 0.0135], ["N", 0.328, 0.4928, 0.0124], ["N", 0.5013, 0.8338, 0.0139], ["N", 0.4985, 0.3354, 0.0127], ["N", 0.6719, 0.6669, 0.0125], ["N", 0.837, 0.9942, 0.014], ["N", 0.6641, 0.1671, 0.0148], ["N", 0.8331, 0.5007, 0.0127], ["N", 0.9988, 0.8279, 0.0155], ["N", 0.9944, 0.3278, 0.0157], ["Ga", 0.1669, 0.6654, 0.0583], ["Ga", 0.3345, 0.0004, 0.0573], ["Ga", 0.1675, 0.1672, 0.057], ["Ga", 0.3329, 0.4987, 0.0562], ["Ga", 0.5004, 0.834, 0.0569], ["Ga", 0.5001, 0.3343, 0.0562], ["Ga", 0.6682, 0.6668, 0.0559], ["Ga", 0.8336, 0.9984, 0.0571], ["Ga", 0.666, 0.1671, 0.0571], ["Ga", 0.833, 0.5007, 0.0563], ["Ga", 0.9984, 0.8316, 0.0576], ["Ga", 0.9996, 0.333, 0.0579], ["N", 0.0, 0.5, 0.0711], ["N", 0.1667, 0.8333, 0.0711], ["N", 0.0, 0.0, 0.0711], ["N", 0.1667, 0.3333, 0.0711], ["N", 0.3333, 0.6667, 0.0711], ["N", 0.3333, 0.1667, 0.0711], ["N", 0.5, 0.5, 0.0711], ["N", 0.6667, 0.8333, 0.0711], ["N", 0.5, 0.0, 0.0711], ["N", 0.6667, 0.3333, 0.0711], ["N", 0.8333, 0.6667, 0.0711], ["N", 0.8333, 0.1667, 0.0711], ["Ga", 0.0, 0.5, 0.1142], ["Ga", 0.1667, 0.8333, 0.1142], ["Ga", 0.0, 0.0, 0.1142], ["Ga", 0.1667, 0.3333, 0.1142], ["Ga", 0.3333, 0.6667, 0.1142], ["Ga", 0.3333, 0.1667, 0.1142], ["Ga", 0.5, 0.5, 0.1142], ["Ga", 0.6667, 0.8333, 0.1142], ["Ga", 0.5, 0.0, 0.1142], ["Ga", 0.6667, 0.3333, 0.1142], ["Ga", 0.8333, 0.6667, 0.1142], ["Ga", 0.8333, 0.1667, 0.1142], ["N", 0.1667, 0.6667, 0.1282], ["N", 0.3333, 1.0, 0.1282], ["N", 0.1667, 0.1667, 0.1282], ["N", 0.3333, 0.5, 0.1282], ["N", 0.5, 0.8333, 0.1282], ["N", 0.5, 0.3333, 0.1282], ["N", 0.6667, 0.6667, 0.1282], ["N", 0.8333, 1.0, 0.1282], ["N", 0.6667, 0.1667, 0.1282], ["N", 0.8333, 0.5, 0.1282], ["N", 0.0, 0.8333, 0.1282], ["N", 1.0, 0.3333, 0.1282], ["Ga", 0.1667, 0.6667, 0.1712], ["Ga", 0.3333, 1.0, 0.1712], ["Ga", 0.1667, 0.1667, 0.1712], ["Ga", 0.3333, 0.5, 0.1712], ["Ga", 0.5, 0.8333, 0.1712], ["Ga", 0.5, 0.3333, 0.1712], ["Ga", 0.6667, 0.6667, 0.1712], ["Ga", 0.8333, 1.0, 0.1712], ["Ga", 0.6667, 0.1667, 0.1712], ["Ga", 0.8333, 0.5, 0.1712], ["Ga", 0.0, 0.8333, 0.1712], ["Ga", 1.0, 0.3333, 0.1712], ["N", 0.0, 0.5, 0.1853], ["N", 0.1667, 0.8333, 0.1853], ["N", 0.0, 0.0, 0.1853], ["N", 0.1667, 0.3333, 0.1853], ["N", 0.3333, 0.6667, 0.1853], ["N", 0.3333, 0.1667, 0.1853], ["N", 0.5, 0.5, 0.1853], ["N", 0.6667, 0.8333, 0.1853], ["N", 0.5, 0.0, 0.1853], ["N", 0.6667, 0.3333, 0.1853], ["N", 0.8333, 0.6667, 0.1853], ["N", 0.8333, 0.1667, 0.1853], ["Ga", 0.0, 0.5, 0.2283], ["Ga", 0.1667, 0.8333, 0.2283], ["Ga", 0.0, 0.0, 0.2283], ["Ga", 0.1667, 0.3333, 0.2283], ["Ga", 0.3333, 0.6667, 0.2283], ["Ga", 0.3333, 0.1667, 0.2283], ["Ga", 0.5, 0.5, 0.2283], ["Ga", 0.6667, 0.8333, 0.2283], ["Ga", 0.5, 0.0, 0.2283], ["Ga", 0.6667, 0.3333, 0.2283], ["Ga", 0.8333, 0.6667, 0.2283], ["Ga", 0.8333, 0.1667, 0.2283], ["N", 0.1667, 0.6667, 0.2424], ["N", 0.3333, 1.0, 0.2424], ["N", 0.1667, 0.1667, 0.2424], ["N", 0.3333, 0.5, 0.2424], ["N", 0.5, 0.8333, 0.2424], ["N", 0.5, 0.3333, 0.2424], ["N", 0.6667, 0.6667, 0.2424], ["N", 0.8333, 1.0, 0.2424], ["N", 0.6667, 0.1667, 0.2424], ["N", 0.8333, 0.5, 0.2424], ["N", 0.0, 0.8333, 0.2424], ["N", 1.0, 0.3333, 0.2424], ["H", 0.3333, 1.0, 0.2648], ["H", 0.1667, 0.1667, 0.2648], ["H", 0.3333, 0.5, 0.2648], ["H", 0.5, 0.8333, 0.2648], ["H", 0.6667, 0.6667, 0.2648], ["H", 0.6667, 0.1667, 0.2648], ["H", 0.8333, 0.5, 0.2648], ["H", 0.0, 0.8333, 0.2648], ["H", 1.0, 0.3333, 0.2648], ["Be", 0.0407, 0.0324, 0.6797], ["O", 0.4498, 0.7956, 0.7927], ["Be", 0.4182, 0.6551, 0.8803], ["O", 0.662, 0.1497, 0.7002], ["O", 0.7147, 0.7129, 0.9176], ["O", 0.4929, 0.4408, 0.7828], ["Be", 0.3597, 0.8525, 0.7351], ["O", 0.6355, 0.8375, 0.9584], ["Be", 0.5124, 0.3535, 0.6693], ["O", 0.6725, 0.0212, 0.9151], ["O", 0.0372, 0.5019, 0.6565], ["Be", 0.351, 0.4461, 0.7757], ["Be", 0.897, 0.8069, 0.7139], ["O", 0.7078, 0.9184, 0.7747], ["Si", 0.7389, 0.7948, 0.765], ["O", 0.8796, 0.1691, 0.7979], ["O", 0.8977, 0.8616, 0.8308], ["Be", 0.5125, 0.334, 0.7992], ["O", 0.1456, 0.7856, 0.9651], ["Be", 0.0259, 0.8721, 0.815], ["Be", 0.7256, 0.3438, 0.8367], ["Be", 0.6651, 0.3601, 0.9255], ["Be", 0.2338, 0.5138, 0.8331], ["Be", 0.7066, 0.3773, 0.6875], ["Be", 0.3316, 0.9821, 0.6715], ["Be", 0.2864, 0.6518, 0.7918], ["Be", 0.9038, 0.9355, 0.8595], ["Be", 0.5552, 0.9173, 0.7687], ["Be", 0.3875, 0.6999, 0.6895], ["O", 0.4727, 0.0192, 0.6557], ["O", 0.6353, 0.3214, 0.9595], ["O", 0.5247, 0.1873, 0.7467], ["Be", 0.9494, 0.2236, 0.7682], ["O", 0.0537, 0.0323, 0.8735], ["O", 0.4714, 0.7981, 0.8667], ["Be", 0.7807, 0.9952, 0.9015], ["O", 0.7057, 0.4707, 0.7534], ["O", 0.1951, 0.1907, 0.8294], ["Si", 0.0682, 0.1457, 0.8985], ["Be", 0.1596, 0.6589, 0.9591], ["O", 0.9441, 0.7048, 0.8932], ["O", 0.3475, 0.1306, 0.9582], ["O", 0.9025, 0.7246, 0.6531], ["Be", 0.4839, 0.6879, 0.8105], ["O", 0.2181, 0.0903, 0.7433], ["Be", 0.049, 0.7991, 0.6743], ["Be", 0.5451, 0.1712, 0.7834], ["Be", 0.1462, 0.1738, 0.7548], ["O", 0.4061, 0.1736, 0.803], ["Be", 0.2026, 0.121, 0.8568], ["O", 0.8749, 0.8685, 0.7434], ["Si", 0.7916, 0.1242, 0.6899], ["O", 0.9282, 0.0756, 0.9191], ["O", 0.9948, 0.1378, 0.7482], ["Be", 0.6801, 0.8264, 0.6932], ["O", 0.8082, 0.1191, 0.9635], ["O", 0.3318, 0.0404, 0.7019], ["O", 0.6557, 0.3307, 0.8011], ["O", 0.0824, 0.2848, 0.9601], ["O", 0.5578, 0.2084, 0.9136], ["O", 0.3339, 0.1197, 0.8635], ["O", 0.923, 0.5162, 0.7919], ["Be", 0.5133, 0.1696, 0.9486], ["Be", 0.1896, 0.4327, 0.8887], ["Be", 0.613, 0.1467, 0.6657], ["O", 0.9428, 0.237, 0.6983], ["O", 0.3066, 0.6715, 0.9611], ["Be", 0.8157, 0.6513, 0.921], ["Be", 0.0992, 0.8059, 0.8935], ["O", 0.4341, 0.9886, 0.8936], ["Be", 0.7507, 0.7536, 0.8206], ["Be", 0.3573, 0.0707, 0.7358], ["O", 0.5331, 0.0353, 0.9585], ["O", 0.8814, 0.6983, 0.9558], ["Be", 0.9329, 0.588, 0.822], ["O", 0.2176, 0.6506, 0.8239], ["O", 0.6423, 0.3037, 0.6563], ["O", 0.1635, 0.1598, 0.6921], ["O", 0.0365, 0.912, 0.6988], ["O", 0.2092, 0.786, 0.8726], ["Be", 0.2446, 0.2679, 0.6694], ["O", 0.9441, 0.9822, 0.654], ["Be", 0.6618, 0.0036, 0.9492], ["Be", 0.3234, 0.6039, 0.9333], ["O", 0.1896, 0.8865, 0.6554], ["Be", 0.1742, 0.4885, 0.6685], ["O", 0.9657, 0.3565, 0.7535], ["O", 0.8164, 0.2703, 0.8417], ["O", 0.0687, 0.9835, 0.9628], ["O", 0.1892, 0.3615, 0.6569], ["O", 0.292, 0.9215, 0.7533], ["O", 0.3125, 0.6392, 0.66], ["O", 0.7526, 0.1192, 0.655], ["Be", 0.6781, 0.1355, 0.8459], ["Be", 0.4638, 0.1362, 0.8823], ["Si", 0.5894, 0.6934, 0.9372], ["O", 0.5856, 0.0561, 0.7881], ["Si", 0.2008, 0.0539, 0.9392], ["O", 0.2955, 0.5275, 0.8658], ["O", 0.5112, 0.5579, 0.9591], ["Be", 0.8838, 0.0105, 0.7329], ["Be", 0.414, 0.1075, 0.8359], ["Be", 0.6092, 0.6436, 0.6739], ["Be", 0.2434, 0.1443, 0.8018], ["Be", 0.4913, 0.9339, 0.8132], ["O", 0.7741, 0.9316, 0.8718], ["O", 0.3627, 0.2471, 0.655], ["Be", 0.9364, 0.2802, 0.8233], ["O", 0.7488, 0.4899, 0.9081], ["O", 0.3469, 0.5465, 0.8037], ["O", 0.6132, 0.7384, 0.8301], ["Be", 0.3805, 0.858, 0.8775], ["O", 0.0968, 0.3722, 0.8228], ["O", 0.5713, 0.1862, 0.8511], ["Be", 0.2427, 0.5821, 0.7356], ["O", 0.0368, 0.5049, 0.9617], ["O", 0.3412, 0.5115, 0.7426], ["Be", 0.7278, 0.0472, 0.8005], ["O", 0.6769, 0.7973, 0.6554], ["O", 0.4575, 0.6656, 0.9149], ["Si", 0.0051, 0.5402, 0.69], ["O", 0.8496, 0.4319, 0.6994], ["O", 0.132, 0.9813, 0.794], ["Be", 0.5602, 0.0601, 0.9126], ["O", 0.3232, 0.7232, 0.7169], ["O", 0.5214, 0.6886, 0.6974], ["Be", 0.0277, 0.4981, 0.7716], ["O", 0.642, 0.991, 0.8321], ["O", 0.5521, 0.5069, 0.6567], ["Be", 0.0002, 0.3504, 0.721], ["O", 0.7657, 0.7434, 0.6947], ["O", 0.0881, 0.2812, 0.8832], ["O", 0.7574, 0.6964, 0.7892], ["Be", 0.6281, 0.8633, 0.8528], ["O", 0.1817, 0.6019, 0.7656], ["Be", 0.838, 0.5586, 0.8799], ["O", 0.5752, 0.3687, 0.7018], ["Be", 0.632, 0.5483, 0.7679], ["Be", 0.5735, 0.0928, 0.7286], ["O", 0.1461, 0.9104, 0.9204], ["O", 0.5243, 0.943, 0.737], ["O", 0.3553, 0.9304, 0.8279], ["Be", 0.9428, 0.1561, 0.9484], ["O", 0.0482, 0.6951, 0.6969], ["O", 0.1145, 0.4913, 0.7058], ["Be", 0.1955, 0.0522, 0.7085], ["Be", 0.0362, 0.8179, 0.9504], ["Be", 0.5978, 0.3487, 0.7341], ["O", 0.7725, 0.9805, 0.7061], ["O", 0.0577, 0.7535, 0.8248], ["Be", 0.1919, 0.9641, 0.7653], ["Be", 0.1608, 0.2852, 0.8121], ["O", 0.8201, 0.5104, 0.8463], ["O", 0.1885, 0.4908, 0.9197], ["O", 0.6106, 0.6642, 0.7484], ["Be", 0.4801, 0.6159, 0.7292], ["O", 0.2203, 0.277, 0.7804], ["Be", 0.7723, 0.4396, 0.78], ["Be", 0.0932, 0.4193, 0.9461], ["O", 0.2022, 0.1736, 0.9187], ["Si", 0.2107, 0.7824, 0.8365], ["Be", 0.8359, 0.8158, 0.6626]]}, "structure_after_r2scan": {"lattice_angstrom": [[9.567, 5.524, 0.0], [-9.567, 5.524, 0.0], [0.0, 0.0, 45.498]], "sites_fractional": [["Ga", 0.0041, 0.5029, 0.6169], ["Ga", 0.17, 0.8433, 0.6164], ["Ga", 0.9962, 0.9999, 0.6152], ["Ga", 0.1702, 0.338, 0.6167], ["Ga", 0.3331, 0.666, 0.6199], ["Ga", 0.3389, 0.1773, 0.6167], ["Ga", 0.5082, 0.5035, 0.6171], ["Ga", 0.6667, 0.8322, 0.6163], ["Ga", 0.4948, 0.0011, 0.6162], ["Ga", 0.6675, 0.334, 0.6157], ["Ga", 0.8444, 0.6734, 0.6155], ["Ga", 0.8271, 0.1622, 0.6165], ["N", 0.1702, 0.6719, 0.6037], ["N", 0.335, 0.0089, 0.6017], ["N", 0.1661, 0.1689, 0.6034], ["N", 0.3394, 0.5046, 0.6033], ["N", 0.4978, 0.8331, 0.6045], ["N", 0.5057, 0.3386, 0.6014], ["N", 0.6732, 0.6692, 0.6019], ["N", 0.8292, 0.0002, 0.6017], ["N", 0.6646, 0.1664, 0.602], ["N", 0.837, 0.5009, 0.6036], ["N", 0.0063, 0.8409, 0.6004], ["N", 0.9979, 0.3314, 0.6038], ["Ga", 0.168, 0.668, 0.5604], ["Ga", 0.3333, 0.0015, 0.5595], ["Ga", 0.1668, 0.1668, 0.56], ["Ga", 0.335, 0.5014, 0.5603], ["Ga", 0.4992, 0.8328, 0.5605], ["Ga", 0.5006, 0.3342, 0.5593], ["Ga", 0.6673, 0.6666, 0.5596], ["Ga", 0.8325, 0.9999, 0.5593], ["Ga", 0.6662, 0.1666, 0.5595], ["Ga", 0.8338, 0.5002, 0.5599], ["Ga", 0.0012, 0.8345, 0.5587], ["Ga", 0.9995, 0.3327, 0.5601], ["N", 0.0, 0.5, 0.5455], ["N", 0.1667, 0.8333, 0.5455], ["N", 0.0, 0.0, 0.5455], ["N", 0.1667, 0.3333, 0.5455], ["N", 0.3333, 0.6667, 0.5455], ["N", 0.3333, 0.1667, 0.5455], ["N", 0.5, 0.5, 0.5455], ["N", 0.6667, 0.8333, 0.5455], ["N", 0.5, 0.0, 0.5455], ["N", 0.6667, 0.3333, 0.5455], ["N", 0.8333, 0.6667, 0.5455], ["N", 0.8333, 0.1667, 0.5455], ["Ga", 0.0, 0.5, 0.5025], ["Ga", 0.1667, 0.8333, 0.5025], ["Ga", 0.0, 0.0, 0.5025], ["Ga", 0.1667, 0.3333, 0.5025], ["Ga", 0.3333, 0.6667, 0.5025], ["Ga", 0.3333, 0.1667, 0.5025], ["Ga", 0.5, 0.5, 0.5025], ["Ga", 0.6667, 0.8333, 0.5025], ["Ga", 0.5, 0.0, 0.5025], ["Ga", 0.6667, 0.3333, 0.5025], ["Ga", 0.8333, 0.6667, 0.5025], ["Ga", 0.8333, 0.1667, 0.5025], ["N", 0.1667, 0.6667, 0.4884], ["N", 0.3333, 1.0, 0.4884], ["N", 0.1667, 0.1667, 0.4884], ["N", 0.3333, 0.5, 0.4884], ["N", 0.5, 0.8333, 0.4884], ["N", 0.5, 0.3333, 0.4884], ["N", 0.6667, 0.6667, 0.4884], ["N", 0.8333, 1.0, 0.4884], ["N", 0.6667, 0.1667, 0.4884], ["N", 0.8333, 0.5, 0.4884], ["N", 0.0, 0.8333, 0.4884], ["N", 1.0, 0.3333, 0.4884], ["Ga", 0.1667, 0.6667, 0.4454], ["Ga", 0.3333, 1.0, 0.4454], ["Ga", 0.1667, 0.1667, 0.4454], ["Ga", 0.3333, 0.5, 0.4454], ["Ga", 0.5, 0.8333, 0.4454], ["Ga", 0.5, 0.3333, 0.4454], ["Ga", 0.6667, 0.6667, 0.4454], ["Ga", 0.8333, 1.0, 0.4454], ["Ga", 0.6667, 0.1667, 0.4454], ["Ga", 0.8333, 0.5, 0.4454], ["Ga", 0.0, 0.8333, 0.4454], ["Ga", 1.0, 0.3333, 0.4454], ["N", 0.0, 0.5, 0.4314], ["N", 0.1667, 0.8333, 0.4314], ["N", 0.0, 0.0, 0.4314], ["N", 0.1667, 0.3333, 0.4314], ["N", 0.3333, 0.6667, 0.4314], ["N", 0.3333, 0.1667, 0.4314], ["N", 0.5, 0.5, 0.4314], ["N", 0.6667, 0.8333, 0.4314], ["N", 0.5, 0.0, 0.4314], ["N", 0.6667, 0.3333, 0.4314], ["N", 0.8333, 0.6667, 0.4314], ["N", 0.8333, 0.1667, 0.4314], ["Ga", 0.0, 0.5, 0.3883], ["Ga", 0.1667, 0.8333, 0.3883], ["Ga", 0.0, 0.0, 0.3883], ["Ga", 0.1667, 0.3333, 0.3883], ["Ga", 0.3333, 0.6667, 0.3883], ["Ga", 0.3333, 0.1667, 0.3883], ["Ga", 0.5, 0.5, 0.3883], ["Ga", 0.6667, 0.8333, 0.3883], ["Ga", 0.5, 0.0, 0.3883], ["Ga", 0.6667, 0.3333, 0.3883], ["Ga", 0.8333, 0.6667, 0.3883], ["Ga", 0.8333, 0.1667, 0.3883], ["N", 0.1667, 0.6667, 0.3743], ["N", 0.3333, 1.0, 0.3743], ["N", 0.1667, 0.1667, 0.3743], ["N", 0.3333, 0.5, 0.3743], ["N", 0.5, 0.8333, 0.3743], ["N", 0.5, 0.3333, 0.3743], ["N", 0.6667, 0.6667, 0.3743], ["N", 0.8333, 1.0, 0.3743], ["N", 0.6667, 0.1667, 0.3743], ["N", 0.8333, 0.5, 0.3743], ["N", 0.0, 0.8333, 0.3743], ["N", 1.0, 0.3333, 0.3743], ["H", 0.3333, 1.0, 0.3519], ["H", 0.1667, 0.1667, 0.3519], ["H", 0.3333, 0.5, 0.3519], ["H", 0.5, 0.8333, 0.3519], ["H", 0.6667, 0.6667, 0.3519], ["H", 0.6667, 0.1667, 0.3519], ["H", 0.8333, 0.5, 0.3519], ["H", 0.0, 0.8333, 0.3519], ["H", 1.0, 0.3333, 0.3519], ["Ga", 0.998, 0.4946, 0.0017], ["Ga", 0.1667, 0.8272, 0.0041], ["Ga", 0.0059, 0.9942, 0.0016], ["Ga", 0.154, 0.3244, 0.9993], ["Ga", 0.3344, 0.6652, 0.0011], ["Ga", 0.3343, 0.1633, 0.0001], ["Ga", 0.5011, 0.5037, 0.9978], ["Ga", 0.6661, 0.8307, 0.9993], ["Ga", 0.4995, 0.9993, 0.9991], ["Ga", 0.6656, 0.3333, 0.9991], ["Ga", 0.8386, 0.6671, 0.9961], ["Ga", 0.8269, 0.1607, 0.0027], ["N", 0.1669, 0.6599, 0.0165], ["N", 0.3341, 0.9983, 0.0145], ["N", 0.1687, 0.1666, 0.0136], ["N", 0.3275, 0.4926, 0.0125], ["N", 0.5011, 0.8334, 0.014], ["N", 0.4972, 0.3345, 0.0129], ["N", 0.671, 0.6663, 0.0127], ["N", 0.8361, 0.9938, 0.0141], ["N", 0.663, 0.1664, 0.015], ["N", 0.8322, 0.4997, 0.0128], ["N", 0.9985, 0.8273, 0.0155], ["N", 0.9936, 0.3274, 0.0156], ["Ga", 0.1669, 0.6654, 0.0581], ["Ga", 0.3345, 0.0003, 0.0573], ["Ga", 0.1674, 0.1673, 0.0569], ["Ga", 0.3326, 0.4986, 0.0562], ["Ga", 0.5004, 0.8341, 0.0569], ["Ga", 0.4999, 0.3342, 0.0563], ["Ga", 0.6683, 0.6669, 0.056], ["Ga", 0.8335, 0.9983, 0.057], ["Ga", 0.6658, 0.167, 0.0572], ["Ga", 0.8329, 0.5007, 0.0562], ["Ga", 0.9983, 0.8316, 0.0575], ["Ga", 0.9996, 0.333, 0.0577], ["N", 0.0, 0.5, 0.0711], ["N", 0.1667, 0.8333, 0.0711], ["N", 0.0, 0.0, 0.0711], ["N", 0.1667, 0.3333, 0.0711], ["N", 0.3333, 0.6667, 0.0711], ["N", 0.3333, 0.1667, 0.0711], ["N", 0.5, 0.5, 0.0711], ["N", 0.6667, 0.8333, 0.0711], ["N", 0.5, 0.0, 0.0711], ["N", 0.6667, 0.3333, 0.0711], ["N", 0.8333, 0.6667, 0.0711], ["N", 0.8333, 0.1667, 0.0711], ["Ga", 0.0, 0.5, 0.1142], ["Ga", 0.1667, 0.8333, 0.1142], ["Ga", 0.0, 0.0, 0.1142], ["Ga", 0.1667, 0.3333, 0.1142], ["Ga", 0.3333, 0.6667, 0.1142], ["Ga", 0.3333, 0.1667, 0.1142], ["Ga", 0.5, 0.5, 0.1142], ["Ga", 0.6667, 0.8333, 0.1142], ["Ga", 0.5, 0.0, 0.1142], ["Ga", 0.6667, 0.3333, 0.1142], ["Ga", 0.8333, 0.6667, 0.1142], ["Ga", 0.8333, 0.1667, 0.1142], ["N", 0.1667, 0.6667, 0.1282], ["N", 0.3333, 1.0, 0.1282], ["N", 0.1667, 0.1667, 0.1282], ["N", 0.3333, 0.5, 0.1282], ["N", 0.5, 0.8333, 0.1282], ["N", 0.5, 0.3333, 0.1282], ["N", 0.6667, 0.6667, 0.1282], ["N", 0.8333, 1.0, 0.1282], ["N", 0.6667, 0.1667, 0.1282], ["N", 0.8333, 0.5, 0.1282], ["N", 0.0, 0.8333, 0.1282], ["N", 1.0, 0.3333, 0.1282], ["Ga", 0.1667, 0.6667, 0.1712], ["Ga", 0.3333, 1.0, 0.1712], ["Ga", 0.1667, 0.1667, 0.1712], ["Ga", 0.3333, 0.5, 0.1712], ["Ga", 0.5, 0.8333, 0.1712], ["Ga", 0.5, 0.3333, 0.1712], ["Ga", 0.6667, 0.6667, 0.1712], ["Ga", 0.8333, 1.0, 0.1712], ["Ga", 0.6667, 0.1667, 0.1712], ["Ga", 0.8333, 0.5, 0.1712], ["Ga", 0.0, 0.8333, 0.1712], ["Ga", 1.0, 0.3333, 0.1712], ["N", 0.0, 0.5, 0.1853], ["N", 0.1667, 0.8333, 0.1853], ["N", 0.0, 0.0, 0.1853], ["N", 0.1667, 0.3333, 0.1853], ["N", 0.3333, 0.6667, 0.1853], ["N", 0.3333, 0.1667, 0.1853], ["N", 0.5, 0.5, 0.1853], ["N", 0.6667, 0.8333, 0.1853], ["N", 0.5, 0.0, 0.1853], ["N", 0.6667, 0.3333, 0.1853], ["N", 0.8333, 0.6667, 0.1853], ["N", 0.8333, 0.1667, 0.1853], ["Ga", 0.0, 0.5, 0.2283], ["Ga", 0.1667, 0.8333, 0.2283], ["Ga", 0.0, 0.0, 0.2283], ["Ga", 0.1667, 0.3333, 0.2283], ["Ga", 0.3333, 0.6667, 0.2283], ["Ga", 0.3333, 0.1667, 0.2283], ["Ga", 0.5, 0.5, 0.2283], ["Ga", 0.6667, 0.8333, 0.2283], ["Ga", 0.5, 0.0, 0.2283], ["Ga", 0.6667, 0.3333, 0.2283], ["Ga", 0.8333, 0.6667, 0.2283], ["Ga", 0.8333, 0.1667, 0.2283], ["N", 0.1667, 0.6667, 0.2424], ["N", 0.3333, 1.0, 0.2424], ["N", 0.1667, 0.1667, 0.2424], ["N", 0.3333, 0.5, 0.2424], ["N", 0.5, 0.8333, 0.2424], ["N", 0.5, 0.3333, 0.2424], ["N", 0.6667, 0.6667, 0.2424], ["N", 0.8333, 1.0, 0.2424], ["N", 0.6667, 0.1667, 0.2424], ["N", 0.8333, 0.5, 0.2424], ["N", 0.0, 0.8333, 0.2424], ["N", 1.0, 0.3333, 0.2424], ["H", 0.3333, 1.0, 0.2648], ["H", 0.1667, 0.1667, 0.2648], ["H", 0.3333, 0.5, 0.2648], ["H", 0.5, 0.8333, 0.2648], ["H", 0.6667, 0.6667, 0.2648], ["H", 0.6667, 0.1667, 0.2648], ["H", 0.8333, 0.5, 0.2648], ["H", 0.0, 0.8333, 0.2648], ["H", 1.0, 0.3333, 0.2648], ["Be", 0.0377, 0.0286, 0.6804], ["O", 0.4452, 0.7934, 0.7932], ["Be", 0.4153, 0.6524, 0.8804], ["O", 0.6606, 0.1481, 0.7009], ["O", 0.7139, 0.7112, 0.9179], ["O", 0.4883, 0.439, 0.7838], ["Be", 0.3555, 0.8498, 0.7362], ["O", 0.6337, 0.8355, 0.9585], ["Be", 0.5114, 0.3517, 0.6696], ["O", 0.667, 0.0182, 0.9155], ["O", 0.0365, 0.4995, 0.657], ["Be", 0.3465, 0.4444, 0.7766], ["Be", 0.8943, 0.8036, 0.7148], ["O", 0.704, 0.9162, 0.7753], ["Si", 0.7348, 0.7923, 0.7659], ["O", 0.8751, 0.1664, 0.7987], ["O", 0.8926, 0.8613, 0.8312], ["Be", 0.5078, 0.3324, 0.8002], ["O", 0.145, 0.7848, 0.9651], ["Be", 0.0203, 0.8709, 0.8155], ["Be", 0.7217, 0.342, 0.8375], ["Be", 0.658, 0.356, 0.926], ["Be", 0.2281, 0.5123, 0.8336], ["Be", 0.7051, 0.376, 0.6879], ["Be", 0.3302, 0.9809, 0.6722], ["Be", 0.2815, 0.6499, 0.7924], ["Be", 0.8987, 0.9344, 0.8599], ["Be", 0.5515, 0.9153, 0.7694], ["Be", 0.385, 0.699, 0.6902], ["O", 0.472, 0.0187, 0.6564], ["O", 0.6302, 0.318, 0.9599], ["O", 0.5214, 0.1856, 0.7471], ["Be", 0.9452, 0.2211, 0.7691], ["O", 0.0485, 0.0305, 0.8741], ["O", 0.467, 0.7952, 0.8671], ["Be", 0.7757, 0.9932, 0.902], ["O", 0.7011, 0.4689, 0.7542], ["O", 0.1905, 0.1898, 0.8305], ["Si", 0.063, 0.1441, 0.899], ["Be", 0.1586, 0.6583, 0.9589], ["O", 0.9409, 0.7014, 0.894], ["O", 0.3435, 0.1284, 0.9583], ["O", 0.9003, 0.7212, 0.6536], ["Be", 0.4787, 0.6858, 0.8114], ["O", 0.2145, 0.0887, 0.744], ["Be", 0.0477, 0.7965, 0.6748], ["Be", 0.5401, 0.1692, 0.7841], ["Be", 0.1422, 0.172, 0.7556], ["O", 0.4013, 0.172, 0.8038], ["Be", 0.1976, 0.1189, 0.8576], ["O", 0.8708, 0.865, 0.7443], ["Si", 0.7906, 0.1229, 0.6906], ["O", 0.9231, 0.0738, 0.9195], ["O", 0.9903, 0.1348, 0.7491], ["Be", 0.678, 0.824, 0.6937], ["O", 0.8039, 0.1177, 0.9638], ["O", 0.3293, 0.0379, 0.7026], ["O", 0.6511, 0.3289, 0.8018], ["O", 0.0785, 0.2841, 0.9602], ["O", 0.5517, 0.2044, 0.914], ["O", 0.3281, 0.1164, 0.8642], ["O", 0.9186, 0.5156, 0.7927], ["Be", 0.5086, 0.1664, 0.949], ["Be", 0.1859, 0.4308, 0.889], ["Be", 0.6125, 0.1459, 0.6663], ["O", 0.9414, 0.2351, 0.6993], ["O", 0.305, 0.6698, 0.9611], ["Be", 0.8129, 0.6478, 0.9215], ["Be", 0.0955, 0.8033, 0.894], ["O", 0.428, 0.984, 0.8941], ["Be", 0.7454, 0.7504, 0.8217], ["Be", 0.3537, 0.0685, 0.7367], ["O", 0.5289, 0.0326, 0.9589], ["O", 0.8804, 0.6962, 0.9561], ["Be", 0.928, 0.587, 0.8229], ["O", 0.2119, 0.649, 0.8244], ["O", 0.642, 0.3025, 0.6566], ["O", 0.1609, 0.1564, 0.6924], ["O", 0.0336, 0.9081, 0.6994], ["O", 0.2046, 0.7828, 0.8731], ["Be", 0.2424, 0.2636, 0.6696], ["O", 0.9433, 0.9781, 0.6544], ["Be", 0.6577, 0.0011, 0.9496], ["Be", 0.3224, 0.6025, 0.9333], ["O", 0.1881, 0.8865, 0.6559], ["Be", 0.1732, 0.4855, 0.6691], ["O", 0.9634, 0.3549, 0.7545], ["O", 0.8115, 0.2676, 0.8426], ["O", 0.0657, 0.9815, 0.963], ["O", 0.1882, 0.3586, 0.6572], ["O", 0.2885, 0.9198, 0.7543], ["O", 0.311, 0.6368, 0.6606], ["O", 0.7529, 0.1196, 0.6556], ["Be", 0.673, 0.1332, 0.8467], ["Be", 0.4579, 0.1316, 0.8827], ["Si", 0.588, 0.6917, 0.9373], ["O", 0.5807, 0.054, 0.7886], ["Si", 0.197, 0.0521, 0.9392], ["O", 0.2914, 0.5253, 0.8661], ["O", 0.511, 0.5567, 0.9593], ["Be", 0.8793, 0.0071, 0.734], ["Be", 0.4087, 0.1053, 0.8365], ["Be", 0.6067, 0.6411, 0.6746], ["Be", 0.2391, 0.1438, 0.8028], ["Be", 0.486, 0.9319, 0.8138], ["O", 0.769, 0.93, 0.8722], ["O", 0.3616, 0.2447, 0.6552], ["Be", 0.9312, 0.2768, 0.8243], ["O", 0.7448, 0.4859, 0.9089], ["O", 0.3421, 0.5449, 0.8043], ["O", 0.6075, 0.735, 0.831], ["Be", 0.3756, 0.854, 0.878], ["O", 0.0913, 0.3705, 0.8234], ["O", 0.5662, 0.1841, 0.8517], ["Be", 0.2391, 0.5815, 0.7365], ["O", 0.0353, 0.5048, 0.9617], ["O", 0.3376, 0.5115, 0.7435], ["Be", 0.7232, 0.0454, 0.8012], ["O", 0.6758, 0.795, 0.6558], ["O", 0.4561, 0.6625, 0.9149], ["Si", 0.0039, 0.5376, 0.6904], ["O", 0.848, 0.4297, 0.6998], ["O", 0.128, 0.981, 0.7948], ["Be", 0.5543, 0.056, 0.913], ["O", 0.3196, 0.7219, 0.7175], ["O", 0.5187, 0.6868, 0.6982], ["Be", 0.0235, 0.4964, 0.7727], ["O", 0.6363, 0.9893, 0.8326], ["O", 0.5517, 0.5054, 0.657], ["Be", 0.9988, 0.3486, 0.722], ["O", 0.7639, 0.741, 0.6954], ["O", 0.083, 0.2797, 0.8837], ["O", 0.7521, 0.6935, 0.7903], ["Be", 0.6237, 0.8618, 0.8532], ["O", 0.1769, 0.601, 0.7663], ["Be", 0.8334, 0.5561, 0.8807], ["O", 0.5733, 0.3666, 0.7022], ["Be", 0.6271, 0.5457, 0.7688], ["Be", 0.5708, 0.0911, 0.7292], ["O", 0.1424, 0.9087, 0.9205], ["O", 0.5205, 0.9412, 0.7377], ["O", 0.3499, 0.9283, 0.8284], ["Be", 0.9384, 0.1559, 0.9485], ["O", 0.0471, 0.6926, 0.6973], ["O", 0.1128, 0.4887, 0.7064], ["Be", 0.1924, 0.0494, 0.7092], ["Be", 0.0345, 0.8165, 0.9507], ["Be", 0.5943, 0.3472, 0.7347], ["O", 0.7705, 0.9784, 0.7066], ["O", 0.0523, 0.7526, 0.8256], ["Be", 0.1893, 0.9636, 0.7663], ["Be", 0.1561, 0.2839, 0.8131], ["O", 0.8154, 0.5082, 0.8472], ["O", 0.1866, 0.4902, 0.9199], ["O", 0.6063, 0.6621, 0.7493], ["Be", 0.4765, 0.6148, 0.73], ["O", 0.215, 0.2754, 0.7812], ["Be", 0.7677, 0.4387, 0.7809], ["Be", 0.0895, 0.418, 0.9459], ["O", 0.1972, 0.1721, 0.9191], ["Si", 0.2054, 0.7806, 0.837], ["Be", 0.834, 0.8124, 0.6632]]}, "definitions": "The barrier for holes is the channel's valence edge less the insulator's, and that for electrons is the insulator's conduction edge less the channel's. By our own rule, the glass's valence edge passes over one filled level for every 20 anions, which in oxides usually puts it 0.2 to 0.7 eV under the highest, and with nitrogen can put it further. Its conduction edge passes over up to as many empty levels that are spread over fewer than ten atoms.", "run_times": ["r²SCAN and HSE06 on the channel's crystal (4 atoms): 11 s on 16 vCPUs (Intel Xeon).", "melt, quench and vibrations of the glass with PET-MAD, 6 runs (145 atoms): 2,583 to 5,007 s each on 4 vCPUs (AMD EPYC).", "r²SCAN relaxation of the glass in the DFT code, 6 runs (145 atoms): 66 to 202 s each on 16 vCPUs (AMD EPYC).", "levels of the glass in the DFT code, once with HSE06 and twice with dielectric-dependent PBE0, 6 runs (145 atoms): 202 to 421 s each on 16 vCPUs (AMD EPYC, Intel Xeon).", "melt and quench of the insulator on the channel with PET-MAD, 10 runs (330 atoms): 1,390 to 1,966 s each on 16 vCPUs (AMD EPYC).", "r²SCAN relaxation of the stack in the DFT code, 10 runs (420 atoms): 330 to 718 s each on 16 vCPUs (AMD EPYC, Intel Xeon)."]}